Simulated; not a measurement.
{"formula": "Mn3Fe3Ge2", "space_group": "P-6m2", "property": "magnetic moments under pressure", "method": {"name": "r²SCAN, from cells of slightly less and more volume with the shape and atoms relaxed, at 0 K", "program": "dft", "known_error": "In our tests of r²SCAN on three strongly magnetic metals, the net moment's fall with pressure was within 12% of the measured one in two of them, but three times too small in YFe₂, and in 29 crystals whose d ln m/d ln V was 1 or more, another meta-GGA found no magnetic order in half, and typically differed by a factor of two in the rest."}, "notes": ["r²SCAN can give V, Cr or Mn moments that are too large, or that the real metal lacks, and may then make it far too soft. In one test, on ten metals in which a third or more of the atoms were of those elements and had at least 1 μB, three bulk moduli were 24 to 43% below the measured ones, and the rest within 18%.", "The remaining notes are on the crystal's structure and ground state.", "r²SCAN puts the magnetic metals Cr, Fe and Co too low in energy beside many of their compounds, so one that has been made can seem unstable, most of all where that element is among its competing phases.", "A non-collinear magnetic order, of which none was calculated, may be lower.", "r²SCAN can give a metal moments that are too large, or that the real one lacks, and can choose the wrong order.", "r²SCAN's large moments on Mn made several metals' volumes over 5% too large in our tests."], "caution": "Some of these results are doubtful; see the notes after them.", "values": {"log_moment_slope_with_log_volume": 0.98, "hydrostatic_bulk_modulus_GPa": 107}, "structure": {"cell": {"a": 5.259, "c": 4.348}, "sites": [["Mn", "3j", 0.5005, 0.4995, 0], ["Fe", "3k", 0.8279, 0.1721, 0.5], ["Ge", "1a", 0, 0, 0], ["Ge", "1d", "1/3", "2/3", 0.5]], "relaxed_in": "r²SCAN", "starting_structure": "a calculated one from the Alexandria database"}, "ground_state": {"method": "r²SCAN", "program": "dft", "energy_above_hull_meV_per_atom": 96, "magnetic_order": "ferrimagnetic"}, "notes_on_the_results": {"notes": ["With 2% less and more volume (steps of 0.02 in ln V), and the shape and atoms relaxed, in the same magnetic order, the pressure changes by +2.23 and −2.04 GPa, which is a bulk modulus of 107 GPa. Each 1% of volume changes a by 0.34% and c by 0.33%.", "The integral of the spin density's size, which is 2.40 μB per atom, changes by −2.01% when squeezed and by +1.90% when stretched, so d ln m/d ln V is 0.98. The net moment changes by −0.208 and +0.194 μB per formula unit.", "Its elastic constants didn't settle whether the structure is mechanically stable, and these results are for it with its symmetry kept.", "The remaining notes are on the crystal's structure and ground state.", "In its magnetic order, a distortion shifts atoms by up to 0.03 Å, which is averaged out in the structure that is given."]}, "run_times": {"this_property": ["r²SCAN relaxation in a fixed cell, 8 runs (8 atoms, 864 k-points, spin-polarised): from 33 s (3 steps) to 68 s (4 steps) on 16 vCPUs, summing to 6.3 min."]}}